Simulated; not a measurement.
{"material": "Fd-3m ZrMo₂(111) on Fm-3m Th(111)", "family": "joints between two conductors", "design": {"substrate": "Th", "film": "ZrMo2", "fit": 1}, "method": "One abrupt interface between two stoichiometric slabs in vacuum, at 0 K, with the film strained to the substrate. Each crystal was relaxed beforehand in r²SCAN+rVV10 in VASP. The learned potential PET-MAD ranked its faces and endings, and with D3 chose the arrangement, and but for a ferromagnet set the film's thinning and inner displacements and each slab's far face, which DFT holds as they are. r²SCAN+rVV10 in our DFT code (PAW, 480 eV, dipole correction) relaxed up to 6 Å on each side of the interface, and the same atoms of each slab alone, for up to three pairs of endings. The values are those of the pair with the highest work of separation less what its two cuts cost in the potential.", "check_against_measurements": {"summary": "The works were compared with published values for 30 pairs. The 6 pairs of solid elements, whose values rest on estimated surface energies, were 0.27 J/m² off (root mean square), but the 24 of a metal on a carbide, nitride or boride, mostly measured as liquid drops and then raised by 28% (the median by which the solid metals' calculated surface energies exceed their liquids' measured surface tensions), were 1.3 J/m² too high on average, and their differences hardly beat predicting none (1.15 against 1.26 J/m²). The work functions of 41 faces, nearly all of elements, were 0.31 eV off, and 0.11 eV too low on average. Works between other compounds, and the distance, are unchecked. About a fifth of the library was added after this comparison: most of its magnets, ordered alloys and semimetals, every crystal of over 24 atoms, and those with Pr, Nd or a noble gas.", "properties": {"work of separation": {"bar": "missed, with an error in a change of 1.18 J/m², against a bar of 0.45 and 1.44 for predicting no change", "least_change_taken_as_resolved": "1.45 J/m²"}, "contact potential": {"bar": "missed, with an error in a change of 0.41 eV, against a bar of 0.30 and 0.82 for predicting no change", "least_change_taken_as_resolved": "0.45 eV"}}}, "known_limit": "Where a line on other endings gives only their values, their warnings weren't printed. Such an ending may have a field, charge in its bands, next to no gap or rearranged atoms, as about half of those in a test of junctions did.", "warnings": ["Nothing tests whether the two crystals would react, or whether this interface could be grown. Other faces, endings or oxygen contents can give very different values."], "substrate": {"formula": "Th", "space_group": "Fm-3m", "lattice_lengths_A": [5.022, 5.022, 5.022], "face": "(111)", "cells_in_the_ending": 1, "outer_planes_before_relaxing": "Th, Th at 2.9 Å", "bare_work_function_eV": 3.59}, "film": {"formula": "ZrMo2", "space_group": "Fd-3m", "lattice_lengths_A": [7.587, 7.587, 7.587], "face": "(111)", "cells_in_the_ending": 1, "outer_planes_before_relaxing": "Mo₃, Zr at 1.6 Å, Mo at 2.2 Å, Zr at 2.7 Å", "bare_work_function_eV": 4.66}, "fit": "3 cells of ZrMo₂(111) on 7 of Th(111), with [1-21] along [2-31], in 76.4 Å² and 82 atoms; the film is strained by +1.1% and +1.1% in the plane and −1.1% along its normal", "values": {"work_of_separation_J_per_m2": 3.78, "shortest_distance_across_A": 2.76, "contact_potential_eV": 1.07}, "standard_errors": {}, "definitions": {"work_of_separation_J_per_m2": "The energy to part the interface into two relaxed slabs, with the film still strained.", "shortest_distance_across_A": "The shortest distance between an atom of the substrate and one of the film.", "contact_potential_eV": "The film's work function less the substrate's, on the bare faces that join."}, "search": ["the learned potential PET-MAD, with D3's dispersion, relaxed 48 placings of 3 pairs of endings, and has a work of separation of 4.06 J/m² for this one", "ZrMo₂ ends, before relaxing and in one cell of its face, in Mo₃, Zr at 1.6 Å, Mo at 2.2 Å, Zr at 2.7 Å"], "other_endings": ["in the same DFT with ZrMo₂ ending in Zr, Mo at 0.5 Å, Zr at 1.1 Å, Mo₃ at 2.7 Å, which ranks 0.80 J/m² behind: contact potential −0.16 eV and work of separation 3.00 J/m²", "in the same DFT with ZrMo₂ ending in Zr, Mo₃ at 1.6 Å, which ranks 0.98 J/m² behind: contact potential −0.61 eV and work of separation 2.93 J/m²"], "bonding": "shortest distance across 2.76 Å (Mo–Th, the film's atom first); contacts within 1.17 times their covalent radii and 0.7 Å of both atoms' shortest: Mo–Th 23.5 per nm² at 2.76–3.29 Å", "structure": {"cell_A": [[-1.776, 9.226, 0.0], [-7.102, -6.15, 0.0], [0.0, 0.0, 35.84]], "symbols": "Th Th Th Th Th Th Th Th Th Th Th Th Th Th Th Th Th Th Th Th Th Th Th Th Th Th Th Th Zr Mo Zr Mo Mo Mo Zr Mo Zr Mo Mo Mo Zr Mo Zr Mo Mo Mo Zr Mo Zr Mo Mo Mo Zr Mo Zr Mo Mo Mo Zr Mo Zr Mo Mo Mo Zr Mo Zr Mo Mo Mo Zr Mo Zr Mo Mo Mo Zr Mo Zr Mo Mo Mo", "substrate_atoms": 28, "positions_from_the_learned_potential_A": [[-3.55, 6.19, 6.9], [-3.55, -2.04, 9.65], [-5.3, -1.03, 12.48], [-5.06, -2.68, 15.98], [-3.55, 0.04, 6.9], [-5.33, 1.03, 9.65], [-7.24, 2.05, 12.5], [-7.12, -0.26, 15.15], [-7.1, -6.11, 6.9], [-1.78, 1.03, 9.65], [-3.6, 2.16, 12.49], [-3.29, 0.14, 15.17], [-1.78, 3.11, 6.9], [-3.55, 4.11, 9.65], [-5.46, 5.2, 12.41], [-5.53, 3.23, 15.17], [-5.33, 3.11, 6.9], [-7.1, 4.11, 9.65], [-7.15, -4.07, 13.14], [-8.67, 2.67, 15.99], [-5.33, -3.04, 6.9], [-7.1, -2.04, 9.65], [-1.81, 5.06, 12.39], [-2.24, 3.15, 16.0], [-7.1, 0.04, 6.9], [-1.78, 7.18, 9.65], [-1.76, -0.94, 12.37], [-3.54, 6.18, 15.01], [-4.73, -1.99, 28.94], [-7.68, -0.97, 28.47], [-7.09, -4.05, 28.03], [-3.55, -0.98, 26.45], [-6.2, -1.49, 26.45], [-4.43, -3.54, 26.45], [-7.1, -4.05, 24.83], [-4.73, -2.0, 24.32], [-7.69, -0.97, 23.77], [-5.91, -3.02, 22.14], [-1.47, 2.62, 22.14], [-5.03, -0.47, 22.16], [-7.69, -0.94, 20.56], [-7.1, -4.05, 20.02], [-4.72, -2.02, 19.46], [-1.29, 1.04, 17.94], [-5.54, -4.65, 17.94], [-7.35, -2.39, 17.94], [-8.28, 2.11, 28.94], [-2.36, 0.06, 28.47], [-3.54, 6.2, 28.03], [-7.1, 3.12, 26.45], [-0.88, -0.46, 26.45], [-7.98, 0.56, 26.45], [-3.55, 6.2, 24.83], [-8.28, 2.1, 24.32], [-2.36, 0.05, 23.77], [-2.37, 7.23, 22.15], [-3.25, -2.52, 22.15], [-6.8, -5.59, 22.14], [-2.38, 0.04, 20.56], [-3.54, 6.2, 19.99], [-8.31, 2.11, 19.46], [-4.66, 5.09, 17.82], [-2.0, 5.78, 17.81], [-2.17, -1.51, 17.82], [-2.96, 3.13, 28.94], [-5.91, 4.16, 28.47], [-5.32, 1.07, 28.03], [-1.77, 4.15, 26.45], [-4.43, 3.64, 26.45], [-2.66, 1.59, 26.45], [-5.32, 1.08, 24.83], [-2.95, 3.13, 24.32], [-5.91, 4.15, 23.77], [-4.13, 2.1, 22.16], [-6.8, 1.6, 22.16], [-3.24, 4.67, 22.15], [-5.89, 4.14, 20.56], [-5.32, 1.08, 20.04], [-2.93, 3.15, 19.46], [-6.49, 0.09, 17.87], [-3.86, 0.56, 17.89], [-5.58, 2.61, 17.89]], "relaxed_positions_A": [[-3.55, 6.19, 6.9], [-3.55, -2.04, 9.65], [-5.33, -1.02, 12.51], [-5.08, -2.69, 15.99], [-3.55, 0.04, 6.9], [-5.33, 1.03, 9.65], [-7.11, 2.11, 12.5], [-7.14, -0.16, 15.26], [-7.1, -6.11, 6.9], [-1.78, 1.03, 9.65], [-3.47, 2.11, 12.53], [-3.35, 0.09, 15.28], [-1.78, 3.11, 6.9], [-3.55, 4.11, 9.65], [-5.37, 5.2, 12.48], [-5.46, 3.26, 15.27], [-5.33, 3.11, 6.9], [-7.1, 4.11, 9.65], [-7.08, -4.04, 12.73], [-8.69, 2.73, 15.96], [-5.33, -3.04, 6.9], [-7.1, -2.04, 9.65], [-1.78, 5.11, 12.46], [-2.19, 3.16, 16.01], [-7.1, 0.04, 6.9], [-1.78, 7.18, 9.65], [-1.71, -0.95, 12.46], [-3.52, 6.19, 15.17], [-4.7, -2.0, 29.03], [-7.65, -0.97, 28.56], [-7.06, -4.05, 28.12], [-3.51, -0.98, 26.54], [-6.17, -1.49, 26.54], [-4.4, -3.54, 26.54], [-7.06, -4.05, 24.93], [-4.69, -2.0, 24.41], [-7.65, -0.97, 23.86], [-5.88, -3.03, 22.23], [-1.44, 2.61, 22.24], [-4.99, -0.47, 22.24], [-7.66, -0.95, 20.62], [-7.06, -4.05, 20.1], [-4.7, -2.04, 19.5], [-1.23, 1.04, 17.98], [-5.52, -4.65, 17.98], [-7.34, -2.41, 18.0], [-8.25, 2.1, 29.03], [-2.32, 0.05, 28.56], [-3.51, 6.2, 28.12], [-7.06, 3.12, 26.54], [-0.84, -0.47, 26.54], [-7.95, 0.56, 26.54], [-3.51, 6.2, 24.93], [-8.24, 2.1, 24.41], [-2.33, 0.05, 23.86], [-2.33, 7.23, 22.23], [-3.23, -2.52, 22.23], [-6.77, -5.59, 22.23], [-2.35, 0.03, 20.62], [-3.51, 6.2, 20.07], [-8.28, 2.12, 19.5], [-4.64, 5.07, 17.87], [-2.0, 5.79, 17.87], [-2.14, -1.51, 17.88], [-2.92, 3.13, 29.03], [-5.87, 4.15, 28.56], [-5.28, 1.07, 28.12], [-1.74, 4.14, 26.54], [-4.39, 3.63, 26.54], [-2.62, 1.59, 26.54], [-5.29, 1.07, 24.93], [-2.92, 3.12, 24.41], [-5.88, 4.15, 23.86], [-4.09, 2.1, 22.24], [-6.78, 1.6, 22.24], [-3.21, 4.66, 22.22], [-5.85, 4.14, 20.62], [-5.29, 1.07, 20.09], [-2.89, 3.14, 19.51], [-6.46, 0.06, 17.93], [-3.81, 0.55, 17.96], [-5.56, 2.58, 17.94]], "largest_force_eV_per_A": 0.052}, "run_times": ["structure search with the learned potential PET-MAD and D3 (82 atoms): 167 s on 16 vCPUs (AMD EPYC).", "r²SCAN+rVV10 relaxation of a slab in our DFT code, 6 runs (54 to 82 atoms): 34 to 425 s each on 16 vCPUs (AMD EPYC, Intel Xeon).", "r²SCAN+rVV10 single point of a slab in our DFT code, 6 runs (54 to 82 atoms): 57 to 214 s each on 16 vCPUs (AMD EPYC, Intel Xeon).", "r²SCAN+rVV10 relaxation of a slab in our DFT code (28 atoms): 149 s on 16 vCPUs (Intel Xeon).", "r²SCAN+rVV10 single point of a slab in our DFT code (28 atoms): 108 s on 16 vCPUs (AMD EPYC)."]}